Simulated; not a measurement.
{"title": "On YF₃(010), one Y atom takes 2 HCOO in exchange for the surface's halide", "sort": "ligand exchange", "process": "A model of a step in thermal atomic layer etching. Materials and reagents are varied systematically, so this pair needn't be a known or workable etch.", "surface": "YF₃(010). The reacting atom is one of the top Y atoms, chosen for its low coordination. It starts with 8 F as neighbours, of which no F is terminal.", "notation": "Each energy is that of its equation's right side less the left, so it's negative where energy is released. What isn't in square brackets is a gas.", "series": [{"series": "On fluorides and fluorinated surfaces, a metal atom takes 2 HCOO in exchange for the surface's halide", "what_changes": "the surface", "here": "YF₃(010)"}, {"series": "On YF₃(010), one Y atom takes 2 of an anionic ligand in exchange for the surface's halide", "what_changes": "the ligand", "here": "HCOO"}, {"series": "On YF₃(010), one Y atom takes one HCOO after another", "what_changes": "their number", "here": 2}], "method": {"slab": "The slab was cut from the crystal, at r²SCAN+rVV10's lattice, as a stoichiometric and nonpolar one whose ending the learned potential PET-MAD chose. Both its sides were relaxed in r²SCAN+rVV10 before its lowest atoms were held. For this record DFT relaxed all but the 36 held atoms of the slab's 144 (Y₃₆F₁₀₈), in a periodic cell of 13.02 by 13.46 Å at 71° (1.66 nm²) that is 30 Å high.", "dft": "Plane-wave PAW DFT in our DFT code, with a cutoff of 570 eV (around which the plane waves fade out), the Γ point alone, Gaussian smearing of 0.02 eV and a dipole correction. Each gas is one molecule in a box, at the same cutoff. Structures were converged on r²SCAN+rVV10's own forces, to 0.03 eV/Å unless a doubt says otherwise, by our optimiser, in which a learned potential only chooses the next point. Each energy is then a single point with a search for lower electronic states, magnetic ones included. The values in HSE06-D3(BJ), rev-vdW-DF2, RPBE and ωB97M-V are such single points on r²SCAN+rVV10's structures, and not those methods' own minima or saddles. RPBE has no dispersion term, so can put a state that dispersion binds, as it does a large adsorbed molecule, far too high.", "search": "Each changed surface was searched with the potential PET-MAD-S 1.6, learned from r²SCAN without spin, with D3(BJ) added, in 144 to 480 relaxations from random starts, short hot dynamics, ligands placed anew and hops of anions. Only forms in which every ligand is whole and bonded to the reacting atom, and no other metal atom has moved by over 1.6 Å, were counted. Those counts include a deeper search, from new starts and with more moves of anions, for the surface with 2 HCOO on its Y atom and 2 F fewer and the surface without its Y atom and 3 F. The vacancy was also searched without the limit on moves, which gained 0.1 eV at most. Molecules' shapes and spins were searched with the learned potential OrbMol-v2. DFT relaxed the lowest one or few of each, and its own lowest is given. A lower form may exist.", "crystal": "The bulk crystal is YF₃ in the space group Pnma, relaxed in r²SCAN+rVV10, with a 4×3×5 mesh of k-points."}, "known_errors": ["This sort missed our check against the temperatures at which chlorosilanes and TiCl₄ begin to etch fluoride powders, which tests only an order. Over 17 cases, the energy of an atom's whole removal from one flat face in r²SCAN+rVV10 put 28 of 38 like pairs (74%) in the measured order, where the mark was 75% and chance gives 50%. Those cases rest on seven slabs, and no other ligand or sort of surface was tested.", "A search with twice the effort and another seed led DFT to a form of one of the changed surfaces over 0.1 eV lower in 11 of 46 repeated cases (by up to 1.33 eV). Those repeats were made without any deeper search. On halides, slabs with 1.5 to 2.1 times the atoms changed 12 cases' energies by 0.076 eV on average (2.1% of their mean size), and by at most 0.22. VASP, on the same structures and where it found the same total moments, changed 26 cases' energies by 0.035 eV on average (1.3% of their mean size), and by at most 0.18. A finer k-mesh changed 24 cases' energies by 0.007 eV on average (0.2% of their mean size), and by at most 0.08.", "With two or more ligands on the atom, one search alone can miss a far lower form. ", "Molecules and crystals passed our check of the changes between like cases, against measured or tabulated enthalpies, which include the vibrations that these energies lack. r²SCAN+rVV10's mean errors, with their shares of the enthalpies' mean size, were 0.17 eV (5%) for 19 sublimations of halides, 0.10 eV (9%) for 13 gaseous dimers and adducts, 0.31 eV (33%) for 9 gas reactions that each exchange two to four F for Cl (half of it from InF₃ alone) and 0.33 eV (35%) for 4 reactions that form gaseous acetylacetonates. In the first two groups its values mostly lie above the enthalpies. On r²SCAN+rVV10's structures the four shares were 4, 8, 50 and 52% in HSE06-D3(BJ); 11, 10, 39 and 46% in rev-vdW-DF2; 43, 42, 41 and 53% in RPBE; 4, 5, 35 and 24% in ωB97M-V.", "Energies are electronic ones, extrapolated to no smearing, with no zero-point, thermal or entropy terms and no spin–orbit coupling. They hold for this slab and coverage, and the slab's size wasn't varied for this case.", "These are differences between minima. No barrier was calculated, nor any decomposition of the ligands, and each gas is the one written molecule, though some would condense or form larger ones."], "values": [{"quantity": "energy to take up the last ligand from its acid", "definition": "[the surface with 1 HCOO on its Y atom and 1 F fewer] + HCOOH → [the surface with 2 HCOO on its Y atom and 2 F fewer] + HF", "eV": {"r²SCAN+rVV10": -0.23, "HSE06-D3(BJ)": -0.2, "rev-vdW-DF2": -0.13, "RPBE": 0.37, "ωB97M-V": -0.29}, "agreement": "The 4 methods with dispersion agree on the sign, and span 0.16 eV, or 70% of r²SCAN+rVV10's value. RPBE, without dispersion, has the opposite sign to r²SCAN+rVV10."}, {"quantity": "energy for the atom to leave with its ligands", "definition": "[the surface with 2 HCOO on its Y atom and 2 F fewer] → [the surface without its Y atom and 3 F] + YF(HCOO)₂", "eV": {"r²SCAN+rVV10": 6.31, "HSE06-D3(BJ)": 5.67, "rev-vdW-DF2": 5.28, "RPBE": 2.49, "ωB97M-V": 6.48}, "agreement": "The 4 methods with dispersion agree on the sign, and span 1.20 eV, or 19% of r²SCAN+rVV10's value. RPBE, without dispersion, has the same sign as r²SCAN+rVV10."}, {"quantity": "energy for the atom to leave as its plain halide", "definition": "[the starting surface] → [the surface without its Y atom and 3 F] + YF₃", "eV": {"r²SCAN+rVV10": 6.57, "HSE06-D3(BJ)": 5.97, "rev-vdW-DF2": 5.6, "RPBE": 3.51, "ωB97M-V": 6.66}, "agreement": "The 4 methods with dispersion agree on the sign, and span 1.06 eV, or 16% of r²SCAN+rVV10's value. RPBE, without dispersion, has the same sign as r²SCAN+rVV10."}, {"quantity": "energy of the whole removal from this site", "definition": "[the starting surface] + 2 HCOOH → [the surface without its Y atom and 3 F] + YF(HCOO)₂ + 2 HF", "eV": {"r²SCAN+rVV10": 5.96, "HSE06-D3(BJ)": 5.36, "rev-vdW-DF2": 5.12, "RPBE": 3.26, "ωB97M-V": 6.03}, "agreement": "The 4 methods with dispersion agree on the sign, and span 0.91 eV, or 15% of r²SCAN+rVV10's value. RPBE, without dispersion, has the same sign as r²SCAN+rVV10."}, {"quantity": "energy of the whole removal from the bulk crystal", "definition": "[one Y atom's share of the bulk crystal] + 2 HCOOH → YF(HCOO)₂ + 2 HF", "eV": {"r²SCAN+rVV10": 4.21, "HSE06-D3(BJ)": 3.89, "rev-vdW-DF2": 3.64, "RPBE": 2.37, "ωB97M-V": 4.19}, "agreement": "The 4 methods with dispersion agree on the sign, and span 0.57 eV, or 14% of r²SCAN+rVV10's value. RPBE, without dispersion, has the same sign as r²SCAN+rVV10."}], "states": {"about": "All of these are r²SCAN+rVV10's, unless a key names another method. An atom's number is its place in the cell, and a bonded neighbour is any atom within about 1.3 times the sum of the covalent radii. A slab's gap and edges are those of the whole thin slab at its k-points, surface states and underside included, so they aren't the material's own. Where a molecule has no bound empty level, its LUMO is a state of its box. The dipole is the whole cell's, and is positive where its positive end is on top. Numbers differ from state to state. Positions are those of the reacting atom, its ligands and their bonded neighbours, or of the atoms around a vacancy, with the vacuum along +z.", "each": [{"state": "the starting surface", "formula": "Y₃₆F₁₀₈", "bonded_neighbours_Å": {"Y27": "8 F at 2.22 to 2.46"}, "bonds_that_tie_it_to_the_surface_Å": {"Y27": [2.22, 2.22, 2.26, 2.27, 2.28, 2.32, 2.39, 2.46]}, "bader_charges_e": {"Y27": 2.43}, "gap_eV": {"r²SCAN+rVV10": 7.86, "HSE06-D3(BJ)": 9.2}, "band_edges_from_the_vacuum_eV": {"r²SCAN+rVV10": {"highest_filled": -9.48, "lowest_empty": -1.62}, "HSE06-D3(BJ)": {"highest_filled": -10.58, "lowest_empty": -1.39}}, "dipole_e_Å": 0.01, "positions_Å": "Y27 10.50 5.57 14.11; F57 12.57 6.51 14.15; F61 10.30 7.43 12.80; F67 8.23 6.51 14.16; F95 11.31 3.32 14.16; F101 11.38 5.33 11.98; F102 9.23 4.24 12.80; F124 10.25 7.39 15.37; F128 9.29 4.20 15.37"}, {"state": "the surface with 1 HCOO on its Y atom and 1 F fewer", "formula": "Y₃₆CHO₂F₁₀₇", "other_starts_relaxed_by_dft_lie_higher_by_eV": [0.0, 0.15, 0.15], "bonded_neighbours_Å": {"Y27": "8 F at 2.24 to 2.49, O144 2.34"}, "bonds_that_tie_it_to_the_surface_Å": {"Y27": [2.24, 2.25, 2.32, 2.32, 2.34, 2.4, 2.44, 2.49]}, "ligands'_bonds_to_metal_atoms_Å": ["HCOO: O144–Y27 2.34, O146–Y25 2.43, O146–Y35 2.40"], "rise_from_its_starting_place_Å": 0.11, "bader_charges_e": {"Y27": 2.42, "O144": -1.25, "O146": -1.33, "sum over the ligands": -0.78}, "gap_eV": {"r²SCAN+rVV10": 6.03, "HSE06-D3(BJ)": 7.44}, "dipole_e_Å": 0.16}, {"state": "the surface with 2 HCOO on its Y atom and 2 F fewer", "formula": "Y₃₆C₂H₂O₄F₁₀₆", "other_starts_relaxed_by_dft_lie_higher_by_eV": [0.14, 0.19, 0.33], "bonded_neighbours_Å": {"Y27": "F126 2.24, F102 2.29, F61 2.31, F57 2.31, F101 2.36, F95 2.38, F67 2.49, O143 2.35, O147 2.46"}, "bonds_that_tie_it_to_the_surface_Å": {"Y27": [2.24, 2.29, 2.31, 2.31, 2.36, 2.38, 2.49]}, "ligands'_bonds_to_metal_atoms_Å": ["HCOO: O143–Y27 2.35, O145–Y25 2.43, O145–Y35 2.42", "HCOO: O147–Y11 2.33, O147–Y27 2.46, O149–Y8 2.34"], "rise_from_its_starting_place_Å": 0.08, "bader_charges_e": {"Y27": 2.42, "O143": -1.26, "O145": -1.33, "O147": -1.33, "O149": -1.26, "sum over the ligands": -1.55}, "gap_eV": {"r²SCAN+rVV10": 5.82, "HSE06-D3(BJ)": 7.23}, "band_edges_from_the_vacuum_eV": {"r²SCAN+rVV10": {"highest_filled": -7.92, "lowest_empty": -2.09}, "HSE06-D3(BJ)": {"highest_filled": -8.83, "lowest_empty": -1.6}}, "dipole_e_Å": 0.3, "positions_Å": "Y8 13.34 8.74 14.22; Y11 9.02 8.78 14.06; Y25 13.36 2.34 14.09; Y27 10.55 5.51 14.20; Y35 14.88 5.59 14.05; F57 12.64 6.48 14.06; F61 10.33 7.39 12.87; F67 8.27 6.53 14.21; F95 11.30 3.25 14.15; F101 11.38 5.30 11.99; F102 9.25 4.23 12.81; F126 9.19 4.15 15.35; O143 11.67 5.14 16.23; C144 12.80 4.72 16.47; O145 13.61 4.23 15.59; H146 13.18 4.76 17.50; O147 10.23 7.52 15.59; C148 11.08 7.92 16.47; O149 12.22 8.32 16.23; H150 10.74 7.89 17.51"}, {"state": "HCOOH", "formula": "CH₂O₂", "bonded_neighbours_Å": {"H1": "O2 0.97"}, "bader_charges_e": {"H1": 0.59, "O4": -1.21}}, {"state": "HF", "formula": "HF", "bonded_neighbours_Å": {"H1": "F2 0.92"}, "bader_charges_e": {"H1": 0.72, "F2": -0.72}}, {"state": "the surface without its Y atom and 3 F", "formula": "Y₃₅F₁₀₅", "other_starts_relaxed_by_dft_lie_higher_by_eV": [0.08, 0.15], "bonded_neighbours_Å": {"F100": "Y27 2.15, Y29 2.22", "F60": "Y11 2.14, Y12 2.28", "F99": "Y12 2.16, Y26 2.18", "F124": "Y11 2.20, Y30 2.24", "F93": "Y25 2.17, Y27 2.21", "Y27": "F100 2.15, F96 2.20, F93 2.21, F103 2.22, F107 2.28, F125 2.28, F102 2.41", "Y11": "F60 2.14, F124 2.20, F70 2.23, F121 2.24, F64 2.25, F66 2.28, F57 2.48", "F56": "Y8 2.17, Y34 2.24"}, "gap_eV": {"r²SCAN+rVV10": 7.24, "HSE06-D3(BJ)": 8.47}, "dipole_e_Å": 0.33, "positions_Å": "Y11 9.01 8.77 13.99; Y27 9.16 2.35 14.03; F56 13.67 7.05 15.16; F60 10.40 7.58 12.88; F93 11.24 2.96 14.44; F99 11.41 5.34 11.85; F100 9.31 4.11 12.81; F124 8.19 6.81 14.54"}, {"state": "YF(HCOO)₂", "formula": "YC₂H₂O₄F", "bonded_neighbours_Å": {"Y1": "F2 1.97, O9 2.29, O3 2.29, O5 2.29, O7 2.29, C8 2.62, C4 2.62"}, "bader_charges_e": {"Y1": 2.3, "F2": -0.76, "O3": -1.27, "O5": -1.27, "O7": -1.27, "O9": -1.27}, "homo_lumo_gap_eV": {"r²SCAN+rVV10": 6.14, "HSE06-D3(BJ)": 7.52}, "positions_Å": "Y1 8.03 9.68 8.32; F2 9.88 9.88 8.99; O3 6.92 7.85 9.15; C4 7.08 7.25 8.04; O5 7.68 7.80 7.07; H6 6.69 6.23 7.93; O7 7.37 11.31 6.85; C8 6.68 11.85 7.76; O9 6.61 11.37 8.93; H10 6.12 12.77 7.53"}, {"state": "YF₃", "formula": "YF₃", "bonded_neighbours_Å": {"Y1": "F2 1.99, F4 1.99, F3 1.99"}, "bader_charges_e": {"Y1": 2.32, "F4": -0.77}}]}, "run_times": ["r²SCAN+rVV10 relaxation in our DFT code, with the learned potential PET-MAD choosing the steps, 15 runs (140 to 150 atoms): 48 to 188 s each on 16 vCPUs (AMD EPYC, Intel Xeon).", "r²SCAN+rVV10 single point in our DFT code, with a search for lower electronic states, 15 runs (140 to 150 atoms): 97 to 372 s each on 16 vCPUs (AMD EPYC, Intel Xeon, Intel Xeon 6975P-C).", "search for low forms with the learned potential PET-MAD and D3(BJ), 7 runs (140 to 150 atoms): 2,313 to 5,103 s each on 16 vCPUs (AMD EPYC).", "search for low forms with the learned potential PET-MAD and D3(BJ) (144 atoms): 2,673 s on 32 vCPUs (AMD EPYC).", "rev-vdW-DF2 single point in our DFT code, with a search for lower electronic states, 5 runs (140 to 150 atoms): 47 to 282 s each on 16 vCPUs (AMD EPYC, Intel Xeon, Intel Xeon 6975P-C).", "RPBE single point in our DFT code, with a search for lower electronic states, 5 runs (140 to 150 atoms): 35 to 134 s each on 16 vCPUs (AMD EPYC, Intel Xeon, Intel Xeon Platinum 8488C).", "HSE06-D3(BJ) single point in our DFT code, with a search for lower electronic states, 2 runs (140 to 144 atoms): 19 to 22 s each on one H200.", "ωB97M-V single point in our DFT code, with a search for lower electronic states, 2 runs (140 to 144 atoms): 54 s each on one H200.", "HSE06-D3(BJ) single point in our DFT code, with a search for lower electronic states, 3 runs (140 to 150 atoms): 21 to 23 s each on one H100.", "ωB97M-V single point in our DFT code, with a search for lower electronic states, 3 runs (140 to 150 atoms): 56 to 95 s each on one H100.", "search for a molecule's low forms with the learned potential OrbMol-v2, 4 runs (2 to 10 atoms): 11 to 25 s each on 8 vCPUs (AMD EPYC, Intel Xeon).", "r²SCAN+rVV10 relaxation of a molecule in our DFT code, with the learned potential OrbMol-v2 choosing the steps, 4 runs (2 to 10 atoms): 12 to 54 s each on 16 vCPUs (AMD EPYC, Intel Xeon).", "r²SCAN+rVV10 single point of a molecule in our DFT code, with a search for lower electronic states, 4 runs (2 to 10 atoms): 32 to 88 s each on 8 vCPUs (AMD EPYC).", "rev-vdW-DF2 single point of a molecule in our DFT code, with a search for lower electronic states, 4 runs (2 to 10 atoms): 18 to 49 s each on 8 vCPUs (AMD EPYC).", "RPBE single point of a molecule in our DFT code, with a search for lower electronic states, 4 runs (2 to 10 atoms): 9 to 33 s each on 8 vCPUs (AMD EPYC).", "HSE06-D3(BJ) single point of a molecule in our DFT code, with a search for lower electronic states, 3 runs (2 to 5 atoms): 19 to 28 s each on 8 vCPUs (AMD EPYC).", "ωB97M-V single point of a molecule in our DFT code, with a search for lower electronic states, 3 runs (2 to 5 atoms): 66 to 103 s each on 8 vCPUs (AMD EPYC).", "HSE06-D3(BJ) single point of a molecule in our DFT code, with a search for lower electronic states (10 atoms): 10 s on one H100.", "ωB97M-V single point of a molecule in our DFT code, with a search for lower electronic states (10 atoms): 18 s on one H100.", "r²SCAN+rVV10 single point of the bulk crystal in our DFT code, with a search for lower electronic states (16 atoms): 11 s on 16 vCPUs (AMD EPYC).", "rev-vdW-DF2 single point of the bulk crystal in our DFT code, with a search for lower electronic states (16 atoms): 7 s on 16 vCPUs (AMD EPYC).", "RPBE single point of the bulk crystal in our DFT code, with a search for lower electronic states (16 atoms): 6 s on 16 vCPUs (AMD EPYC).", "HSE06-D3(BJ) single point of the bulk crystal in our DFT code, with a search for lower electronic states (16 atoms): 19 s on one H100.", "ωB97M-V single point of the bulk crystal in our DFT code, with a search for lower electronic states (16 atoms): 21 s on one H100."]}